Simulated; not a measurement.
{"material": "amorphous Ta₆₁Al₂₂Si₁₇ oxide", "family": "optical oxide films and glasses", "design": {"base": "Ta", "second": "Al", "second_percent": 22, "third": "Si", "third_percent": 17, "fourth": null, "fourth_percent": 0}, "nominal_atomic_percent": {"Al": 6.89, "O": 68.7, "Si": 5.32, "Ta": 19.09}, "method": "One cell of this glass, which learned potentials quenched from the melt and DFT then relaxed. One cell's values scatter about the glass's. Springs kept the hot anions from pairing. So fast a quench leaves more disorder than a real glass has, and the composition may really crystallise or unmix. VASP then calculated the cells in r²SCAN+rVV10 at one k-point, without spin. A cell counts as relaxed if no force is over 0.15 eV/Å. A learned potential proposes how the ions follow a strain or a field, and directions in which it slides are pinned. That can leave one cell's modulus a fifth too high. The moduli are Voigt's averages, an upper bound. Neighbours are counted within 1.32 times the cation's usual distance to its three nearest anions, and their means are over the cations. The mean bond length averages each kind of bond's median. The formation energy is from the elements' crystals and molecules, whose runs had their own cutoff and k-meshes, with no correction. The electrons' responses are plain r²SCAN's. The spectrum is of independent electrons on a finer mesh, with the empty bands raised by HSE06's shift. Tauc's line is fitted where α is 30,000 to 200,000 per cm, and no gap is given where it ends well below the cells' lowest transitions. The index is at 633 nm, from ε∞ in a finite field, with that spectrum's dispersion.", "check_against_measurements": {"summary": "Against measurements on dense films and bulk glasses of oxides and oxynitrides, this method's mean error, and its root-mean-square error in a change, were: density 1% low and 5% (45 cases); Young's modulus 18% low and 21% (29 cases); index 1% high and 3% (34 cases); dielectric constant κ 3% low and 37% (76 cases); Tauc gap 13% low and 23% (31 cases, and 1 with no value). Over amorphous materials of all sorts, they were 1% high and 2% for 50 bond lengths, and 1% high and 13% for 53 coordination numbers. No formation energy or thermal conductivity was compared.", "properties": {"density": {"bar": "met", "least_change_taken_as_resolved": "12%"}, "Young's modulus": {"bar": "missed, with an error in a change of 21% (23% among films), against a bar of 11% and 64% for predicting no change", "least_change_taken_as_resolved": "26%"}, "refractive index": {"bar": "missed, with an error in a change of 4.1% among films, against a bar of 3.5% and 19% for predicting no change", "least_change_taken_as_resolved": "7%"}, "dielectric constant κ": {"bar": "missed, with an error in a change of 37% (45% among films), against a bar of 15% and 90% for predicting no change", "least_change_taken_as_resolved": "57%"}, "Tauc gap": {"bar": "missed, with an error in a change of 23%, against a bar of 9% and 39% for predicting no change", "least_change_taken_as_resolved": "26%"}, "mean bond length": {"bar": "missed, with an error in a change of 2.7% among films, against a bar of 2% and 22% for predicting no change", "least_change_taken_as_resolved": "4%"}, "mean coordination number": {"bar": "missed, with an error in a change of 13% (15% among films), against a bar of 10% and 69% for predicting no change", "least_change_taken_as_resolved": "17%"}}}, "atoms_in_the_cell": {"Al": 7, "O": 70, "Si": 6, "Ta": 19}, "density_g_per_cm3": 6.123, "youngs_modulus_gpa": 99.538, "mean_coordination": 5.094, "mean_bond_length_angstrom": 1.884, "formation_energy_ev_per_atom": -3.017, "bulk_modulus_gpa": 85.558, "shear_modulus_gpa": 38.105, "failures": [], "structure_from_the_learned_potential": {"cubic_cell_side_angstrom": 11.035, "positions_angstrom": {"Al": [[9.097, 4.19, 10.139], [7.528, 4.336, 1.951], [2.64, 7.816, 8.708], [0.837, 9.57, 6.299], [0.178, 4.796, 4.489], [10.447, 1.849, 3.315], [4.185, 9.787, 10.144]], "O": [[8.668, 2.158, 6.336], [5.585, 3.991, 4.804], [9.209, 4.311, 8.306], [10.957, 2.902, 2.049], [7.84, 2.931, 10.018], [8.852, 10.763, 5.316], [5.145, 0.738, 2.489], [8.166, 7.006, 1.541], [6.447, 6.543, 6.756], [1.085, 7.141, 9.429], [10.098, 0.173, 2.346], [4.031, 0.469, 9.7], [9.721, 8.856, 2.536], [1.063, 10.422, 0.905], [9.35, 8.188, 4.973], [3.035, 6.74, 0.761], [1.136, 0.895, 3.447], [9.574, 7.686, 10.106], [8.06, 9.388, 0.238], [10.334, 6.038, 3.6], [8.698, 1.683, 3.726], [3.785, 0.618, 4.938], [2.752, 7.433, 4.01], [10.926, 5.088, 6.187], [3.811, 5.329, 2.584], [3.494, 1.949, 7.208], [5.711, 4.323, 8.205], [9.05, 4.41, 1.028], [7.1, 7.67, 8.77], [7.433, 9.094, 6.671], [1.522, 8.404, 7.407], [4.878, 6.279, 4.689], [3.33, 4.528, 6.354], [2.378, 3.162, 9.11], [1.569, 0.869, 9.789], [3.391, 2.844, 3.736], [5.158, 10.244, 7.07], [0.272, 2.54, 7.429], [2.901, 1.784, 1.259], [8.137, 4.882, 6.207], [5.24, 7.743, 2.368], [9.464, 6.964, 7.625], [10.635, 3.123, 4.692], [0.749, 9.569, 4.553], [1.811, 5.046, 3.972], [7.2, 7.235, 4.264], [3.111, 10.217, 2.708], [1.475, 0.053, 6.928], [11.003, 9.843, 9.515], [1.083, 8.066, 2.173], [4.896, 9.73, 0.672], [3.37, 6.113, 8.671], [4.165, 7.831, 6.482], [5.858, 7.368, 10.873], [2.472, 9.338, 9.968], [7.003, 9.866, 2.888], [6.016, 1.618, 8.038], [7.909, 5.077, 3.495], [6.176, 5.071, 1.104], [10.21, 9.384, 7.024], [4.402, 3.632, 10.073], [7.536, 0.826, 1.142], [6.535, 1.078, 5.314], [4.505, 8.559, 8.899], [8.004, 5.655, 9.901], [4.817, 9.089, 4.397], [10.787, 3.853, 10.494], [5.461, 1.874, 0.104], [0.724, 5.312, 1.481], [6.643, 2.913, 2.334]], "Si": [[1.226, 10.335, 10.369], [8.166, 1.192, 5.138], [10.727, 4.102, 1.051], [8.896, 9.316, 6.016], [6.189, 1.627, 1.582], [4.084, 7.724, 4.849]], "Ta": [[10.751, 8.089, 8.707], [4.904, 6.419, 1.156], [5.802, 8.365, 7.416], [8.907, 7.187, 3.387], [5.0, 0.862, 6.372], [5.037, 9.692, 2.557], [3.724, 4.423, 8.196], [7.787, 7.517, 10.814], [9.906, 3.596, 6.633], [1.748, 1.559, 7.917], [6.746, 5.508, 4.971], [8.419, 10.352, 1.803], [7.978, 5.977, 7.936], [1.994, 6.421, 2.367], [0.506, 9.802, 2.713], [3.374, 1.989, 10.55], [3.743, 4.538, 4.386], [2.987, 1.041, 3.202], [6.142, 2.811, 9.411]]}}, "structure_relaxed_by_dft": {"cubic_cell_side_angstrom": 11.006, "positions_angstrom": {"Al": [[9.056, 4.167, 10.117], [7.505, 4.333, 1.94], [2.644, 7.795, 8.719], [0.86, 9.539, 6.295], [0.174, 4.797, 4.479], [10.423, 1.842, 3.302], [4.174, 9.8, 10.095]], "O": [[8.664, 2.117, 6.313], [5.57, 3.97, 4.817], [9.147, 4.279, 8.291], [10.941, 2.86, 2.014], [7.812, 2.901, 10.041], [8.845, 10.707, 5.256], [5.113, 0.737, 2.514], [8.136, 6.993, 1.535], [6.438, 6.515, 6.732], [1.095, 7.137, 9.446], [10.086, 0.176, 2.355], [4.021, 0.513, 9.643], [9.685, 8.841, 2.535], [1.064, 10.421, 0.918], [9.355, 8.118, 4.976], [3.017, 6.736, 0.729], [1.119, 0.923, 3.487], [9.559, 7.659, 10.095], [8.025, 9.389, 0.23], [10.343, 6.019, 3.547], [8.668, 1.676, 3.689], [3.76, 0.61, 4.952], [2.732, 7.38, 3.998], [10.911, 5.078, 6.179], [3.795, 5.298, 2.539], [3.516, 2.012, 7.198], [5.708, 4.291, 8.186], [9.029, 4.385, 1.028], [7.096, 7.657, 8.746], [7.422, 9.061, 6.637], [1.528, 8.367, 7.405], [4.881, 6.26, 4.639], [3.305, 4.553, 6.322], [2.359, 3.173, 9.102], [1.558, 0.894, 9.787], [3.403, 2.839, 3.746], [5.141, 10.217, 7.067], [0.28, 2.528, 7.401], [2.867, 1.794, 1.291], [8.149, 4.867, 6.181], [5.208, 7.726, 2.34], [9.455, 6.934, 7.609], [10.583, 3.131, 4.666], [0.765, 9.543, 4.555], [1.801, 5.008, 3.935], [7.174, 7.224, 4.246], [3.066, 10.181, 2.712], [1.514, 0.038, 6.942], [10.955, 9.834, 9.502], [1.059, 8.035, 2.154], [4.864, 9.747, 0.659], [3.379, 6.106, 8.666], [4.165, 7.792, 6.459], [5.83, 7.361, 10.821], [2.466, 9.353, 9.942], [6.977, 9.832, 2.887], [6.044, 1.593, 8.003], [7.911, 5.076, 3.479], [6.167, 5.044, 1.055], [10.197, 9.361, 7.012], [4.39, 3.634, 10.04], [7.496, 0.836, 1.157], [6.522, 1.057, 5.276], [4.483, 8.547, 8.876], [7.981, 5.642, 9.891], [4.791, 9.065, 4.386], [10.747, 3.815, 10.442], [5.41, 1.89, 0.139], [0.731, 5.274, 1.426], [6.604, 2.928, 2.361]], "Si": [[1.21, 10.333, 10.35], [8.151, 1.166, 5.105], [10.7, 4.065, 1.028], [8.89, 9.272, 5.988], [6.153, 1.637, 1.609], [4.066, 7.692, 4.826]], "Ta": [[10.734, 8.073, 8.687], [4.884, 6.391, 1.121], [5.79, 8.341, 7.392], [8.88, 7.153, 3.372], [5.005, 0.875, 6.365], [5.015, 9.668, 2.547], [3.716, 4.409, 8.17], [7.767, 7.52, 10.775], [9.873, 3.581, 6.609], [1.765, 1.567, 7.903], [6.736, 5.482, 4.966], [8.398, 10.337, 1.811], [7.965, 5.947, 7.925], [1.972, 6.393, 2.334], [0.519, 9.781, 2.714], [3.345, 2.006, 10.55], [3.727, 4.55, 4.372], [2.972, 1.041, 3.221], [6.127, 2.775, 9.401]]}}, "run_times": ["melt and quench on the learned potential PET-MAD-S 1.6 (with VASP's single points, to correct its pressure), 6 runs (99 to 102 atoms): 7,012 to 7,991 s each on 4 vCPUs (AMD EPYC).", "r²SCAN+rVV10 relaxation in VASP, 6 runs (99 to 102 atoms): 505 to 1,620 s each on 16 vCPUs (AMD EPYC, Intel Xeon).", "r²SCAN response to a field in VASP, 4 runs (99 to 102 atoms): 1,132 to 3,382 s each on 16 vCPUs (AMD EPYC, Intel Xeon).", "r²SCAN+rVV10 force constants in VASP, 4 runs (99 to 102 atoms): 621 to 1,437 s each on 16 vCPUs (AMD EPYC, Intel Xeon).", "r²SCAN+rVV10 elastic constants in VASP, with no result: 1,439 s on 16 vCPUs (AMD EPYC).", "HSE06 levels in VASP, 4 runs (99 to 102 atoms): 188 to 247 s each on 16 vCPUs (AMD EPYC, Intel Xeon).", "r²SCAN optical spectrum in VASP, 4 runs (99 to 102 atoms): 637 to 882 s each on 16 vCPUs (AMD EPYC, Intel Xeon).", "r²SCAN+rVV10 elastic constants in VASP, 5 runs (99 to 102 atoms): 823 to 2,898 s each on 16 vCPUs (AMD EPYC, Intel Xeon).", "r²SCAN response to a field in VASP (again, by damped steps, as the Born charges had missed their sum rule) (102 atoms): 1,519 s on 16 vCPUs (Intel Xeon)."]}